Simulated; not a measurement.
{"step": "Ir(hfac)(CO)2* → Ir(CF3C(O)CC(CF3)O)(CO)2* + H*", "covered_by": "CH3*, 10 in the cell, or 6.2 a nm²", "abbreviations": {"hfac": "hexafluoroacetylacetonate, C5HO2F6"}, "face": "Ir(111)", "about": "Part of a network of reactions for the thermal atomic layer deposition of Ir on itself. The slab was cut from the crystal at rev-vdW-DF2's lattice (a = 3.859 Å), and is 11.1 Å thick, with its lowest 67% of atoms held. In rev-vdW-DF2's tests of this slab with Cl, CO and an adatom, a finer k-mesh than the energies' moved an energy of adsorption by up to 0.02 eV (1.0%), a wider cell (where the site was the same) by 0.05 eV (2.3%), and more held layers by 0.06 eV (2.9%), where the percentages are of those energies' mean size.", "method": "Plane-wave PAW DFT in our DFT code. rev-vdW-DF2 made the structures and vibrations, from starts that learned potentials proposed, and r²SCAN+rVV10, optB88-vdW and RPBE are single points on those structures. optB88-vdW is close kin to rev-vdW-DF2, so their agreement shows little. RPBE has no dispersion, so it binds large fragments too weakly, to the slab and to each other. A star marks what is adsorbed. Energies are electronic, with no zero-point energy unless they say so. PET-MAD ran with D3 dispersion. The slab is Ir150, with its lowest 100 atoms held, in a cell of 1.61 nm² by 30 Å, with a dipole correction. Its k-mesh is 2×2 shifted for structures and 3×3 shifted for energies, which are extrapolated from a Gaussian smearing of 0.2 eV. Each energy had a search for lower electronic states. rev-vdW-DF2's also tested for a magnet, and the other methods have spin only where it found one. In a bond or a structure the slab's atoms are marked (s) and the layer's (l), and z is from the slab's highest atom under the layer alone. Atoms count as bonded within 1.22 times the sum of their covalent radii plus 0.1 Å, and hollows of different stacking aren't told apart. Wavenumbers are with the slab held still, so by the reduced mass the stretch of a bond to one of its atoms is too low, by up to about half where that atom is much the lighter. The layer is held still too, so the stretch of a heavy atom's bond to one of its light atoms can be several times too low. The layer's copies are spectators, and whatever the equation names is added to them. Every structure has that same count, which stay whole on the slab but are arranged anew, and its energy is taken against the layer alone, as its own search arranged it, which needn't be the lowest way. What is added can squeeze the spectators into the rest of a small cell, which can cost more than on a wide face at this coverage. Only a metal atom that is added, bare or in a complex, may bond to spectators, and not if one of its ligands is their like. Any other bond to one counts as another species, and so as another step. Whether such a layer would form, or last at a process's temperature, isn't tested here. Each reactant and product is at its lowest found, in a cell of its own with the whole layer. But Ir(hfac)(CO)2* was sought by landing the free molecule, so a lower form may lie behind a barrier. A path may pass through such a form, and the values still count from the given one.", "the_layer_alone_in_rev-vdW-DF2": {"copies_by_their_bonds": {"C to 1 Ir": 10}}, "search": "The learned potential PET-MAD began 18 scans and 40 guesses with the bonds half made, tried tops in 80 further arrangements of the spectators, and refined the lowest. DFT tried 3 of its lowest paths, and a lower one may exist. Moves between sites, of the spectators too, are taken to be faster than the step.", "known_errors": ["Against 15 barriers of small molecules on Ru, Rh, Ir and NiAl, derived from measurements (three are those of functionals that match molecular beams, one of them RPBE), the mean absolute error was 0.41 eV (46% of the mean size) in rev-vdW-DF2, 0.50 (55%) in r²SCAN+rVV10, 0.35 (39%) in optB88-vdW and 0.16 (18%) in RPBE. On average rev-vdW-DF2 put the 7 from the gas 0.56 eV (77%) too low, the 5 splittings on the surface 0.29 eV (31%) too low and the 3 recombinations 0.28 eV (22%) too high. In rev-vdW-DF2, 29 differences between them of over 0.2 eV (0.87 on average) were 58% off, and 86% had the right sign. So rev-vdW-DF2 missed our pass mark (0.2 eV and 25%, with differences under 50% off and 85% right in sign). RPBE met it. Trends between faces are barely tested. No measured case had a halogen, a precursor or a large ligand, or was on Mo or a silicide.", "In all 26 whole reactions that were checked against tabulated enthalpies (of metal halides, carbonyls and RuO₄), all four methods put the way from the gaseous precursor to the film too far uphill, by a mean 1.6 to 1.9 eV a molecule (47% to 57% of the mean size). Their spread doesn't show this error, and how it's shared among the steps is unknown.", "That check is of clean faces. Among spectators only two values were checked, water's binding among O on Ru and CO's barrier to burning among O on Rh (with 0.44 of a layer, against the measured 0.5), and the mean absolute error was 0.18 eV (20% of the mean size) in rev-vdW-DF2, 0.33 (37%) in r²SCAN+rVV10, 0.18 (21%) in optB88-vdW and 0.27 (30%) in RPBE. These are too few for a pass.", "A lower arrangement may exist. A fragment that is no step's reactant has seldom had such a start.", "Of 161 random states and tops on covered faces, a search twice as long from another seed found one lower by over 0.1 eV for 29 (18%), by 1.12 eV at most, and only a higher one for 25. It found one for 1 of the 2 that had none.", "In 14 random cases with no spin in the narrower cells, VASP's r²SCAN+rVV10 gave the saddles' heights over their two ends within 0.008 eV of this program's on average (1.0% of their mean size), and 0.04 eV at worst."], "outcome": "The top is a saddle that was converged on DFT's forces, with a negative curvature along its mode. DFT relaxations from its two sides gave the structures before and after it. Those could stop at 0.05 eV/Å, so either may be a shelf and no true minimum.", "top_above_the_reactants_eV": {"covered": {"rev-vdW-DF2": 2.25, "r²SCAN+rVV10": 1.9, "optB88-vdW": 2.52, "RPBE": 3.86, "range": "1.96 eV, 74% of their mean size (0.62 eV without RPBE)"}, "clean": {"rev-vdW-DF2": 1.06, "r²SCAN+rVV10": 1.05, "optB88-vdW": 1.18, "RPBE": 1.0}}, "top_above_the_free_molecule_eV": {"covered": {"rev-vdW-DF2": 0.47, "r²SCAN+rVV10": -0.54, "optB88-vdW": 0.72, "RPBE": 4.93, "range": "5.47 eV, 329% of their mean size (1.26 eV without RPBE)", "signs": "differ"}, "clean": {"rev-vdW-DF2": -1.79, "r²SCAN+rVV10": -2.57, "optB88-vdW": -1.66, "RPBE": 0.93}}, "rise_of_the_top_from_the_clean_face_eV": {"rev-vdW-DF2": 2.26, "r²SCAN+rVV10": 2.02, "optB88-vdW": 2.38, "RPBE": 4.0, "range": "1.98 eV, 74% of their mean size (0.36 eV without RPBE)", "signs": "agree"}, "entrance": "PET-MAD pressed the molecule through the layer onto the slab and lifted it off in several ways, and DFT relaxed only the highest point of the lowest one or two, with the height of its centre held and springs that keep its bonds from stretching far, which can raise it. A point whose layer then moved by over 0.8 Å is passed over, so the easiest way in may be lower. It lay 4.8 Å from the slab, and at -0.33 eV against the free molecule in rev-vdW-DF2. So no clear barrier over the gas was seen, but the potential may hide one further in.", "rates": {"about": "By transition-state theory, at kT/h over the highest in free energy of the top and the two sides, with no tunnelling, diffusion or count of equivalent paths. Where two fragments meet, a constant is per site, and is to be multiplied by both coverages. The adsorbate's atoms vibrate harmonically on a rigid slab, with imaginary modes and those under 50 cm⁻¹ raised to that, which understates the entropy of what is loosely bound. They leave out the layer's own vibrations and the entropy of its arrangements. The products apart have no energy here, so no rise to them is counted.", "°C": [200, 300, 400], "forward": {"rev-vdW-DF2_zero_point_change_to_the_top_eV": -0.19, "rev-vdW-DF2_prefactor_over_the_top_at_300_°C_per_s": "3.0e+11", "log10_rate_constant_per_s": {"rev-vdW-DF2": [-10.5, -6.6, -3.9], "r²SCAN+rVV10": [-6.8, -3.5, -1.2], "optB88-vdW": [-13.5, -9.1, -5.9], "RPBE": [-27.7, -20.8, -15.9], "range": [20.9, 17.3, 14.7], "range_without_RPBE": [6.7, 5.6, 4.7]}}, "from_the_gas": {"about": "Of an ideal gas that is trapped at every collision, and then either leaves or takes this step, on 15 sites a nm². It assumes a free way to where the path begins, which may be a ready hole in the layer, so the real chance may be orders of magnitude lower.", "collisions_per_site_and_s_at_10_Pa": [3800.0, 3400.0, 3200.0], "log10_chance_per_collision_if_the_way_in_is_free": {"rev-vdW-DF2": [-11.6, -10.9, -10.4], "r²SCAN+rVV10": [-0.8, -2.0, -2.8], "optB88-vdW": [-14.3, -13.1, -12.2], "RPBE": [-59.1, -50.1, -43.8], "range": [58.3, 48.1, 41.0], "range_without_RPBE": [13.5, 11.1, 9.4]}}}, "in_rev-vdW-DF2": {"apart": {"Ir(hfac)(CO)2*": "Ir to 3 Ir; C to 1 Ir (×2)"}, "along_the_path": {"before": {"eV_against_the_top_on_the_structures_mesh": -0.52, "parting_C8–H9_Å": 1.11, "bonded": "Ir to 3 Ir; C to 1 Ir (×3)"}, "top": {"eV_against_the_top_on_the_structures_mesh": 0.0, "parting_C8–H9_Å": 1.52, "bonded": "Ir to 3 Ir; C to 1 Ir (×2); C to 2 Ir; H to 1 Ir"}, "after": {"eV_against_the_top_on_the_structures_mesh": -0.34, "parting_C8–H9_Å": 2.4, "bonded": "Ir to 3 Ir; C to 1 Ir (×2); C to 2 Ir; H to 1 Ir"}}, "at_the_top": {"bonds_to_the_slab_Å": {"Ir1–Ir(s)": [2.57, 2.69, 2.74], "C4–Ir(s)": [1.98], "C8–Ir(s)": [2.15, 2.2], "H9–Ir(s)": [1.65], "C10–Ir(s)": [2.14]}, "own_bonds_Å": {"Ir1–C2": 1.87, "C2–O3": 1.16, "Ir1–C4": 2.06, "C4–O5": 1.19, "Ir1–O6": 2.3, "O6–C7": 1.24, "C7–C8": 1.49, "C8–C10": 1.58, "Ir1–O11": 2.04, "C10–O11": 1.35, "C10–C12": 1.54, "C12–F13": 1.36, "C12–F14": 1.35, "C12–F15": 1.35, "C7–C16": 1.56, "C16–F17": 1.34, "C16–F18": 1.35, "C16–F19": 1.36}, "bader_charge_e": -0.7, "bader_charges_e": {"Ir1": 0.74, "C2": 0.98, "O3": -1.09, "C4": 0.79, "O5": -1.1, "O6": -1.02, "C7": 0.9, "C8": -0.21, "C10": 0.54, "O11": -0.99, "C12": 1.73, "F13": -0.62, "F14": -0.64, "F15": -0.65, "C16": 1.78, "F17": -0.61, "F18": -0.63, "F19": -0.62}, "work_function_eV": {"the_layer_alone": 4.96, "with_it": 5.32}, "wavenumbers_cm-1": "781i 64 74 85 87 91 100 105 110 111 115 125 141 148 175 193 212 239 246 254 280 328 354 393 409 442 446 460 480 485 497 505 523 536 547 554 573 601 624 686 698 746 749 823 895 1028 1049 1078 1093 1102 1138 1177 1214 1510 1754 1997 2009", "to_the_nearest_spectators_Å": ["O11–H(l) 2.07", "C4–H(l) 2.17", "F15–H(l) 2.19"], "structure_Å": "Ir1 0.00 0.00 2.11; C2 0.23 1.33 3.41; O3 0.28 2.14 4.23; C4 -1.92 0.73 2.01; O5 -2.70 1.13 2.82; O6 -0.47 -1.75 3.51; C7 -0.04 -2.82 3.06; C8 0.71 -2.85 1.77; H9 1.13 -4.32 1.73; C10 2.03 -2.02 2.05; O11 1.79 -0.83 2.63; C12 3.01 -2.70 3.03; F13 2.49 -2.71 4.29; F14 4.18 -2.04 3.10; F15 3.28 -3.99 2.73; C16 -0.15 -3.98 4.09; F17 -0.05 -3.51 5.34; F18 0.80 -4.93 3.92; F19 -1.37 -4.57 3.98; Ir(s) -0.21 -1.84 0.10; Ir(s) -1.66 0.54 0.06; Ir(s) 1.11 0.57 -0.14; Ir(s) 1.07 -4.22 0.09; Ir(s) 2.54 -1.86 -0.02; H(l) 3.42 0.44 2.55; H(l) -2.46 -1.30 2.55; H(l) 3.54 -6.14 2.43"}}, "notes": ["In RPBE the reactant lies above the free molecule at this structure, so barriers and rates from that state mean little there."], "run_times": ["a search for a fragment's layers with the learned potential PET-MAD (250 atoms): 11,348 s on 16 vCPUs (AMD EPYC).", "anneals by molecular dynamics, and relaxations with a learned potential, and not DFT (190 atoms): 142 s on one shared H100.", "relaxations with a learned potential, and not DFT (190 atoms): 3 s on one shared H100.", "rev-vdW-DF2 relaxation of a slab in our DFT code, 4 runs (190 atoms): 348 to 913 s each on 16 vCPUs (AMD EPYC, Intel Xeon).", "a run of our DFT code that needed more memory, 2 runs (190 atoms): 370 to 576 s each on 16 vCPUs (AMD EPYC).", "rev-vdW-DF2 single point on a slab in our DFT code, with a search for lower electronic states, 3 runs (190 to 209 atoms): 1,045 to 2,312 s each on 32 vCPUs (AMD EPYC, Intel Xeon).", "a search for a fragment's poses with the learned potential PET-MAD (169 atoms): 2,943 s on 16 vCPUs (AMD EPYC).", "a search for a step's saddles with the learned potential PET-MAD, 2 runs (169 to 209 atoms): 837 to 5,120 s each on 16 vCPUs (AMD EPYC).", "a search for a fragment's poses among spectators with the learned potential PET-MAD (209 atoms): 3,050 s on 16 vCPUs (AMD EPYC).", "rev-vdW-DF2 search for a saddle and its ends in our DFT code, with the learned potential PET-MAD choosing the steps (209 atoms): 3,125 s on 16 vCPUs (AMD EPYC).", "r²SCAN+rVV10 single point on a slab in our DFT code, with a search for lower electronic states (190 atoms): 597 s on 16 vCPUs (AMD EPYC).", "optB88-vdW single point on a slab in our DFT code, with a search for lower electronic states (190 atoms): 308 s on 16 vCPUs (Intel Xeon).", "RPBE single point on a slab in our DFT code, with a search for lower electronic states (190 atoms): 218 s on 16 vCPUs (AMD EPYC).", "rev-vdW-DF2 single point on a slab in our DFT code, with a search for lower electronic states (190 atoms): 106 s on 16 vCPUs (Intel Xeon).", "r²SCAN+rVV10 single point on a slab in our DFT code, with a search for lower electronic states (209 atoms): 409 s on 32 vCPUs (AMD EPYC).", "optB88-vdW single point on a slab in our DFT code, with a search for lower electronic states (209 atoms): 179 s on 32 vCPUs (AMD EPYC).", "RPBE single point on a slab in our DFT code, with a search for lower electronic states (209 atoms): 420 s on 32 vCPUs (Intel Xeon).", "rev-vdW-DF2 force constants of an adsorbate by finite differences in our DFT code, 4 runs (209 atoms): 1,625 to 5,916 s each on 16 vCPUs (AMD EPYC, Intel Xeon)."]}